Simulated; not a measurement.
{"title": "The resistivity that dilute Cl adds to TiSi2 (C49)", "method": "Plane-wave PAW DFT in our DFT code, at 570 eV with a Fermi–Dirac smearing of 0.1 eV. In a small cell of 72 sites, r²SCAN relaxed each defect from one or more shaken starts with no symmetry, and the lowest end was searched for lower electronic and magnetic states in each functional but LAK, which is run without spin, and only where r²SCAN finds no moment. A moment that gains under 0.01 eV is dropped. That form, and up to two within 0.2 eV of it, were then relaxed with their symmetry held in a large cell of 216 sites at the crystal's own lattice, which chose between them. The resistivity is that of a lone defect in the infinite metal, to all orders in the large cell's self-consistent potential (on 3×3×3 k-points), and is averaged over its equivalent sites and orientations. One at.% is one defect for each 100 of the crystal's atoms. PBEsol, RPBE and LAK take the same structure, scaled to their own volume of the crystal. It's the cold, dilute limit, with no phonons, clusters or Kondo effect, and with no spin–orbit coupling unless that is named.", "our tests": "In our r²SCAN tests on about ten symmetric defects in six good metals, a denser mesh or a smearing of 0.04 eV changed the resistivity by at most 2%, and a cell of half the size by at most 4% (or 5% for one very weak scatterer). On 28 impurities' places, about twice as many fresh starts of the same kinds found nothing lower by more than about 0.01 eV, but other kinds of start often did. The functionals' spread is no bound on the error. Every guest between the sites also had a separate search, which began with it in a host atom's place. That found a lower form for about one in twelve, all in compounds, and their records give that form or tell of it. About half of all the guests between the sites also had a wider search in VASP, which led to a form lower than ours for about 4% of them, so some of the rest probably have one too. Where H, B, C, N, O, F, P, S, Cl or Ar stands for a host atom, it was also searched from farther off that site. That found a lower form or pair at about one site in five, as their records say. Other guests had that search only in a few roomy hosts. About 600 of the searched sites also had a wider search in VASP, which led to a still lower form or pair at about 4% of them, so some of the rest probably have one too.", "lab check": "This method passed its lab check on elemental metals. The main method differed from the measured residual resistivities of 67 solutes and vacancies, in 12 elemental metals, by 30% on average, where our limit for passing is 35%. The 6 vacancies were off by a factor of 1.6 on average (5 too high), and the 12 solutes in cobalt by a factor of 1.6 on average (11 too low). The worst was a magnetic solute, too low by a factor of 4.9 in r²SCAN, but within a quarter in three other functionals. The main method differed from 6 less certain values, among them Ru's only two, by a factor of 2.3 on average. We found no measurement for Rh, Ir or a compound.", "host": {"formula": "TiSi2", "structure": "C49", "space group": "Cmcm (63)", "a, b and c in r²SCAN, Å": [3.528, 13.514, 3.565]}, "defects": [{"defect": "Cl begun between the sites, with a host atom displaced", "the added resistivity in the dilute limit, in µΩ·cm per at.%, as a mean over directions": {"r²SCAN": 72.4, "PBEsol": 69.0, "RPBE": 73.1, "LAK": 73.0}, "the methods' range, as % of their mean": 6, "that resistivity along each axis, in r²SCAN": {"a": 45.4, "b": 123.0, "c": 48.9}, "that resistivity from the small cell, in r²SCAN": {"relaxed": 68.9}, "the relaxed defect, in r²SCAN": {"nearest atoms' distances from it, Å (and those of their sites in the perfect crystal)": ["1 Si at 2.12 (1.09)", "2 Ti at 2.28 (2.02)", "1 Ti at 2.32 (2.22)", "1 Si at 2.60 (2.44)"], "largest move of a host atom, Å": 1.03, "swelling of the crystal at a fixed number of sites, Å³, from the stress": 30.5, "Bader charge, e": -1.1, "host atoms' median Bader charges, e": {"Ti": 1.25}}, "search": {"starts": 4, "of which ended in this form": 2, "next lowest ends, in r²SCAN": [{"eV higher, in the small cell": 0.37, "nearest atoms": {"Si": 3, "Ti": 2}, "shortest distance, Å": 2.06}, {"eV higher, in the small cell": 0.73, "nearest atoms": {"Ti": 2, "Si": 3}, "shortest distance, Å": 2.33}]}, "doubts": ["Some of these results are doubtful; see the notes after them."], "notes_on_the_results": {"doubts": ["A host atom has moved 1.03 Å from its site, so the name says only how the defect began, and the method is less reliable for it."]}}, {"defect": "Cl bound to a vacancy on the Ti site", "the added resistivity in the dilute limit, in µΩ·cm per at.%, as a mean over directions": {"r²SCAN": 97.8, "PBEsol": 89.2, "RPBE": 94.8, "LAK": 99.9}, "the methods' range, as % of their mean": 11, "that resistivity along each axis, in r²SCAN": {"a": 70.8, "b": 179.0, "c": 43.8}, "that resistivity from the small cell, in r²SCAN": {"relaxed": 99.0, "with the host's atoms left on their sites": 90.6}, "the relaxed defect, in r²SCAN": {"nearest atoms' distances from it, Å (and those of their sites in the perfect crystal)": ["2 Si at 2.38 (2.13)", "2 Si at 2.38 (2.14)", "4 Si at 2.85 (2.88)"], "largest move of a host atom, Å": 0.26, "distance from the site's middle, Å": 0.8, "swelling of the crystal at a fixed number of sites, Å³, from the stress": 14.3, "Bader charge, e": -1.0, "host atoms' median Bader charges, e": {"Ti": 1.25}}, "search": {"starts": 2, "of which ended in this form": 2}}, {"defect": "Cl on the Si site 4c (number 1)", "the added resistivity in the dilute limit, in µΩ·cm per at.%, as a mean over directions": {"r²SCAN": 18.0, "PBEsol": 16.6, "RPBE": 17.0, "LAK": 19.5}, "the methods' range, as % of their mean": 16, "that resistivity along each axis, in r²SCAN": {"a": 13.7, "b": 31.0, "c": 9.34}, "that resistivity from the small cell, in r²SCAN": {"relaxed": 17.0, "with the host's atoms left on their sites": 16.5}, "the relaxed defect, in r²SCAN": {"nearest atoms' distances from it, Å (and those of their sites in the perfect crystal)": ["4 Ti at 2.54 (2.54)", "2 Si at 2.75 (2.53)", "2 Si at 3.04 (2.96)", "2 Ti at 3.04 (2.97)", "2 Si at 3.05 (2.98)"], "largest move of a host atom, Å": 0.27, "distance from the site's middle, Å": 0.21, "swelling of the crystal at a fixed number of sites, Å³, from the stress": 8.0, "Bader charge, e": -0.86, "host atoms' median Bader charges, e": {"Ti": 1.25}}, "search": {"starts": 2, "of which ended in this form": 2}}, {"defect": "Cl on the Si site 4c (number 2)", "the added resistivity in the dilute limit, in µΩ·cm per at.%, as a mean over directions": {"r²SCAN": 48.9, "PBEsol": 40.0, "RPBE": 45.3, "LAK": 51.8}, "the methods' range, as % of their mean": 25, "that resistivity along each axis, in r²SCAN": {"a": 22.8, "b": 105.0, "c": 19.2}, "that resistivity from the small cell, in r²SCAN": {"relaxed": 46.7, "with the host's atoms left on their sites": 39.8}, "the relaxed defect, in r²SCAN": {"nearest atoms' distances from it, Å (and those of their sites in the perfect crystal)": ["2 Ti at 2.57 (2.56)", "4 Si at 2.66 (2.51)", "2 Ti at 2.80 (2.76)", "2 Si at 3.10 (3.04)"], "largest move of a host atom, Å": 0.15, "distance from the site's middle, Å": 0.13, "swelling of the crystal at a fixed number of sites, Å³, from the stress": 9.5, "Bader charge, e": -0.76, "host atoms' median Bader charges, e": {"Ti": 1.25}}, "search": {"starts": 2, "of which ended in this form": 2}}], "where it sits": {"about": "Each place's energy over the lowest one's, in eV, with any host atom that it replaces returned to the crystal. Vibrations are left out, and this doesn't say how much dissolves. The energies depend on the host's chemical potentials, and are given at the two outer bounds, where one of its own point defects costs nothing. A compound that forms a second phase first can stop an eV or more short of either. A functional is left out if those defects lack it, or if in it they would form by themselves. A place that is lowest at both bounds is lowest at any composition, and otherwise these don't settle it.", "at the bound that is rich in Ti": {"begun between the sites, with a host atom displaced": {"r²SCAN": 4.21, "PBEsol": 4.04, "RPBE": 3.88}, "bound to a vacancy on the Ti site": {"r²SCAN": 3.81, "PBEsol": 3.69, "RPBE": 3.38}, "on the Si site 4c (number 1)": {"r²SCAN": 0.0, "PBEsol": 0.0, "RPBE": 0.0}, "on the Si site 4c (number 2)": {"r²SCAN": 0.05, "PBEsol": 0.04, "RPBE": 0.0}}, "at the bound that is rich in Si": {"begun between the sites, with a host atom displaced": {"r²SCAN": 2.99, "PBEsol": 2.87, "RPBE": 2.79}, "bound to a vacancy on the Ti site": {"r²SCAN": 0.16, "PBEsol": 0.0, "RPBE": 0.1}, "on the Si site 4c (number 1)": {"r²SCAN": 0.0, "PBEsol": 0.1, "RPBE": 0.0}, "on the Si site 4c (number 2)": {"r²SCAN": 0.05, "PBEsol": 0.14, "RPBE": 0.0}}, "halfway between those": {"begun between the sites, with a host atom displaced": {"r²SCAN": 3.6, "PBEsol": 3.4, "RPBE": 3.34}, "bound to a vacancy on the Ti site": {"r²SCAN": 1.99, "PBEsol": 1.8, "RPBE": 1.74}, "on the Si site 4c (number 1)": {"r²SCAN": 0.0, "PBEsol": 0.0, "RPBE": 0.0}, "on the Si site 4c (number 2)": {"r²SCAN": 0.05, "PBEsol": 0.04, "RPBE": 0.0}}}, "series": ["The resistivity of Cl between the sites in conductors for wiring", "The resistivity of foreign atoms between the sites of TiSi2 (C49)", "The resistivity of Cl in place of an atom in conductors for wiring", "The resistivity of foreign atoms on the Ti site of TiSi2 (C49)", "The resistivity of foreign atoms on the Si site 4c (number 1) of TiSi2 (C49)", "The resistivity of foreign atoms on the Si site 4c (number 2) of TiSi2 (C49)"], "structures, in r²SCAN": {"crystal": {"primitive vectors, Å": [[3.5275, 0.0, 0.0], [0.0, 0.0, 3.5654], [1.7638, -6.7569, 0.0]], "atoms, Å": ["Ti 1.7638 -5.3624 2.6741", "Ti 3.5275 -1.3945 0.8914", "Si 1.7638 -0.7882 2.6741", "Si 3.5275 -5.9687 0.8914", "Si 3.5275 -3.374 2.6741", "Si 1.7638 -3.3829 0.8914"], "supercell, in primitive vectors": [[-3, -3, 0], [3, -3, 0], [2, 0, 2]]}, "Cl begun between the sites, with a host atom displaced": {"place in the crystal, Å": [1.088, -6.038, 0.891], "nearest atoms, from there": ["Cl 0 0 0", "Si -2.115 0.194 0", "Ti 0.822 0.802 -1.973", "Ti 0.822 0.802 1.973", "Ti 0.575 -2.25 0", "Si 2.593 0.174 0", "Si -1.231 -1.638 -1.849", "Si -1.231 -1.638 1.849", "Si 0.73 2.76 0", "Si 2.43 -1.471 -1.756", "Si 2.43 -1.471 1.756", "Si -1.071 2.655 -1.821", "Si -1.071 2.655 1.821", "Ti -2.923 -2.209 0", "Ti -2.954 0.689 -2.095", "Ti -2.954 0.689 2.095", "Si -1.059 0.014 -3.584", "Si -1.059 0.014 3.584", "Si -2.831 2.566 0", "Si 2.478 2.729 -1.807", "Si 2.478 2.729 1.807", "Ti 0.66 -2.127 -3.55", "Ti 0.66 -2.127 3.55", "Si -1.13 -4.175 0", "Si 2.497 0.049 3.598", "Si 2.497 0.049 -3.598"]}, "Cl bound to a vacancy on the Ti site": {"place in the crystal, Å": [1.764, -5.362, 2.674], "nearest atoms, from there": ["Cl 0 0.803 0", "Si 1.732 -0.582 1.796", "Si 1.732 -0.582 -1.796", "Si -1.732 -0.582 -1.796", "Si -1.732 -0.582 1.796", "Si -1.75 -2.105 0", "Si 1.75 -2.105 0", "Si 0 2.056 2.026", "Si 0 2.056 -2.026", "Si 1.988 2.11 0", "Si -1.988 2.11 0", "Ti 0 -2.777 -1.797", "Ti 0 -2.777 1.797", "Ti 3.547 0.012 0", "Ti -3.547 0.012 0", "Ti 0 0.018 3.622", "Ti 0 0.018 -3.622", "Si 3.564 1.959 -1.835", "Si 3.564 1.959 1.835", "Si -3.564 1.959 -1.835", "Si -3.564 1.959 1.835", "Si -1.814 1.982 -3.626", "Si 1.814 1.982 3.626", "Si 1.814 1.982 -3.626", "Si -1.814 1.982 3.626"]}, "Cl on the Si site 4c (number 1)": {"place in the crystal, Å": [1.764, -0.788, 2.674], "nearest atoms, from there": ["Cl 0 -0.212 0", "Ti 1.755 -0.674 1.78", "Ti 1.755 -0.674 -1.78", "Ti -1.755 -0.674 -1.78", "Ti -1.755 -0.674 1.78", "Si 0 1.84 -1.836", "Si 0 1.84 1.836", "Ti -1.762 2.263 0", "Ti 1.762 2.263 0", "Si 1.78 -2.678 0", "Si -1.78 -2.678 0", "Si 0 -2.683 1.794", "Si 0 -2.683 -1.794", "Si 3.499 0.005 0", "Si -3.499 0.005 0", "Si 0 0.078 3.511", "Si 0 0.078 -3.511", "Si 0 4.236 0", "Si 3.519 1.581 -1.781", "Si 3.519 1.581 1.781", "Si -3.519 1.581 1.781", "Si -3.519 1.581 -1.781", "Ti -1.772 2.206 3.583", "Ti 1.772 2.206 -3.583", "Ti 1.772 2.206 3.583", "Ti -1.772 2.206 -3.583", "Ti 0 -4.637 0"]}, "Cl on the Si site 4c (number 2)": {"place in the crystal, Å": [3.528, -3.374, 2.674], "nearest atoms, from there": ["Cl 0 -0.133 0", "Si 1.869 -0.003 -1.895", "Si 1.869 -0.003 1.895", "Si -1.869 -0.003 1.895", "Si -1.869 -0.003 -1.895", "Ti 1.782 -1.988 0", "Ti -1.782 -1.988 0", "Ti 0 1.988 1.826", "Ti 0 1.988 -1.826", "Si 1.75 2.59 0", "Si -1.75 2.59 0", "Si 0 -2.648 1.803", "Si 0 -2.648 -1.803", "Si 3.502 0.007 0", "Si -3.502 0.007 0", "Si 0 -0.012 3.537", "Si 0 -0.012 -3.537", "Si 0 -4.189 0", "Ti 3.54 1.985 -1.785", "Ti 3.54 1.985 1.785", "Ti -3.54 1.985 -1.785", "Ti -3.54 1.985 1.785", "Ti 1.766 -2 3.577", "Ti -1.766 -2 3.577", "Ti -1.766 -2 -3.577", "Ti 1.766 -2 -3.577"]}}, "run_times": ["r²SCAN relaxation of the perfect crystal in our DFT code (6 atoms): 19 s on 8 vCPUs (AMD EPYC).", "r²SCAN relaxations from several starts, without symmetry, in our DFT code, 4 runs (72 to 73 atoms): 419 to 1,561 s each on 16 vCPUs (AMD EPYC, Intel Xeon).", "r²SCAN search for lower electronic states in our DFT code, 4 runs (72 to 73 atoms): 308 to 1,083 s each on 16 vCPUs (AMD EPYC, Intel Xeon, Intel Xeon 6975P-C, Intel Xeon Platinum 8259CL).", "PBEsol stresses of the perfect crystal, for its volume, in our DFT code (6 atoms): 44 s on 8 vCPUs (AMD EPYC).", "PBEsol search for lower electronic states in our DFT code, 4 runs (72 to 73 atoms): 114 to 367 s each on 16 vCPUs (AMD EPYC, Intel Xeon, Intel Xeon 6975P-C).", "RPBE stresses of the perfect crystal, for its volume, in our DFT code (6 atoms): 44 s on 8 vCPUs (AMD EPYC).", "RPBE search for lower electronic states in our DFT code, 4 runs (72 to 73 atoms): 127 to 226 s each on 16 vCPUs (AMD EPYC, Intel Xeon, Intel Xeon 6975P-C).", "r²SCAN relaxation in our DFT code, 4 runs (216 to 217 atoms): 316 to 662 s each on 16 vCPUs (AMD EPYC, Intel Xeon, Intel Xeon 6975P-C).", "r²SCAN residual resistivity in our DFT code, 11 runs (72 to 217 atoms): 102 to 1,076 s each on 16 vCPUs (AMD EPYC, Intel Xeon, Intel Xeon 6975P-C, Intel Xeon Platinum 8375C, Intel Xeon Platinum 8488C).", "PBEsol residual resistivity in our DFT code, 4 runs (216 to 217 atoms): 222 to 1,599 s each on 16 vCPUs (AMD EPYC, Intel Xeon, Intel Xeon 6975P-C).", "RPBE residual resistivity in our DFT code, 4 runs (216 to 217 atoms): 247 to 812 s each on 16 vCPUs (AMD EPYC, Intel Xeon 6975P-C).", "LAK stresses of the perfect crystal, for its volume, in our DFT code (6 atoms): 48 s on 8 vCPUs (AMD EPYC).", "LAK residual resistivity in our DFT code, 4 runs (216 to 217 atoms): 335 to 697 s each on 16 vCPUs (AMD EPYC, Intel Xeon, Intel Xeon 6975P-C).", "r²SCAN single point on the perfect supercell in our DFT code, 2 runs (72 to 216 atoms): 15 to 43 s each on 16 vCPUs (AMD EPYC).", "PBEsol single point on the perfect supercell in our DFT code (216 atoms): 36 s on 16 vCPUs (AMD EPYC).", "RPBE single point on the perfect supercell in our DFT code (216 atoms): 34 s on 16 vCPUs (AMD EPYC).", "r²SCAN stresses of the perfect crystal, for its volume, in our DFT code (6 atoms): 57 s on 8 vCPUs (AMD EPYC)."]}